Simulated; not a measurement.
{"formula": "Mn7SiO12", "space_group": "I4_1/acd", "property": "relaxed structure and ground state", "method": {"name": "r²SCAN+rVV10", "program": "dft", "in_general": "The crystal is relaxed with density functional theory in a plane-wave PAW code, using r²SCAN+rVV10, with spin. That is r²SCAN, a meta-GGA functional, with the nonlocal rVV10 term for dispersion forces. DFT starts from a learned potential's guess (PET-MAD or PET-OMat) where that lies near the starting structure, and from the starting structure too where the guess goes far. A few collinear magnetic orders are tried wherever a moment survives, and the relaxation keeps the starting symmetry unless such an order lowers it. All this is at 0 K, for perfectly ordered crystals, without zero-point energy, spin–orbit coupling or a Hubbard U."}, "structure": {"origin_choice": 2, "cell": {"a": 9.42, "c": 18.643}, "sites": [["Mn", "8b", 0, 0.25, 0.125], ["Mn", "16c", 0, 0, 0], ["Mn", "16e", 0.0358, 0, 0.25], ["Mn", "16f", 0.2315, 0.4815, 0.125], ["Si", "8a", 0, 0.25, 0.375], ["O", "32g", 0.078, 0.1336, 0.9253], ["O", "32g", 0.1022, 0.1026, 0.6947], ["O", "32g", 0.1448, 0.0717, 0.057]], "relaxed_in": "r²SCAN+rVV10", "starting_structure": "a measured one from the Crystallography Open Database", "before_relaxation": {"space_group": "I4_1/acd", "origin_choice": 2, "cell": {"a": 9.427, "c": 18.695}, "sites": [["Mn", "8b", 0, 0.25, 0.125], ["Mn", "16c", 0, 0, 0], ["Mn", "16e", 0.0337, 0, 0.25], ["Mn", "16f", 0.2326, 0.4826, 0.125], ["Si", "8a", 0, 0.25, 0.375], ["O", "32g", 0.078, 0.134, 0.9254], ["O", "32g", 0.105, 0.1003, 0.6961], ["O", "32g", 0.1452, 0.0734, 0.0568]]}}, "values": {"volume_Å3_per_atom": 10.34, "density_g_per_cm3": 4.86, "formation_energy_eV_per_atom": -2.284, "cohesive_energy_eV_per_atom": 5.45, "band_gap_eV": 0.38, "least_direct_gap_eV": 0.38, "magnetic_order": "ferromagnetic", "net_spin_moment_μB_per_formula_unit": 29.0, "largest_atomic_spin_moment_μB": 4.09}, "measured": ["Measured at an unlisted temperature: a = 9.427 Å and c = 18.695 Å (Miletich et al., Physics and Chemistry of Minerals, 1998; COD 9006542). The relaxed volume is 0.4% smaller. In the measured cell, the relaxed fractional coordinates put every atom within 0.05 Å of its measured place."], "notes_on_the_results": {"notes": ["Relaxed Mn₇SiO₁₂: space group I4_1/acd, 80 atoms in the primitive cell, 10.34 Å³ per atom, 4.86 g/cm³", "Neighbours: Mn1 has 8 O (4 at 2.13 and 4 at 2.51 Å). Mn2 has 6 O (2 at 1.86, 2 at 2.02 and 2 at 2.22 Å) [MnO₆ octahedron, uneven bonds, angles 81 to 99°]. Mn3 and Mn4 have 6 O (4 at 1.92 to 1.98 and 2 at 2.24 to 2.27 Å). Si has 4 O at 1.62 Å [SiO₄ tetrahedron]. O1 has 1 Si at 1.62 Å and 3 Mn (1 at 2.02, 1 at 2.24 and 1 at 2.27 Å). O2 has 4 Mn at 1.92 to 2.22 Å. O3 has 4 Mn (3 at 1.86 to 1.98 and 1 at 2.51 Å). The shortest Mn–Mn distance is 3.08 Å and Mn–Si 3.31 Å.", "Formation energy: −2.284 eV per atom, from antiferromagnetic δ-Mn (space group Im-3m, lower in r²SCAN+rVV10 than its usual form), Si (space group Fd-3m) and O₂ molecules.", "Magnetism: ferromagnetic, with a net moment of 29.00 μB per formula unit (μ₀M = 1.634 T). The moments within atomic spheres, whose radii are about 0.4 of each atom's shortest bond and so grow with it, are Mn1 4.09, Mn2 3.26, Mn3 3.39, Mn4 3.36, O1 0.10, O2 0.06 μB.", "This is the lowest state found from 19 collinear starts. On the structure relaxed from parallel spins, rougher runs with fewer k-points give the states these energies in meV per Mn, by the share of pairs that are opposed: parallel, 0; 1/4 of Mn1–Mn4 at 3.08 Å, 1/4 of Mn2–Mn3 at 3.10 Å and 1/4 of Mn2–Mn4 at 3.44 Å, +10.7; all of Mn1–Mn4 at 3.08 Å, none of Mn2–Mn3 at 3.10 Å and none of Mn2–Mn4 at 3.44 Å, +14.1. With each relaxed and with the full k-points, the best other state lies 9.0 meV per Mn higher. The list leaves out further states, from +15.3 up. In the list, the state at +14.1 is a metal.", "Band gap (r²SCAN+rVV10): 0.38 eV, direct, at a point near k = (0.43, 0.43, 0). Both edges belong to the majority spin. Here k is in the reciprocal axes of the conventional cell."]}, "run_times": {"this_calculation": ["The learned potential PET-OMat, first guess at the structure, which DFT may not use (80 atoms): 14 s on 4 vCPUs (AMD EPYC).", "r²SCAN+rVV10 single point, 27 runs (spin-polarised): from 14 s (80 atoms, 16 k-points, light settings) to 10 min (160 atoms, 64 k-points) on 16 vCPUs, summing to 40 min.", "r²SCAN+rVV10 relaxation, 6 runs (spin-polarised): from 52 s (80 atoms, 3×3×3 k-mesh, 5 steps) to 11 min (160 atoms, 16 k-points, 6 steps) on 16 vCPUs, summing to 26 min.", "r²SCAN+rVV10 single point with band energies, 3 runs (80 atoms, 128 k-points, spin-polarised): from 2.2 min (bands at 41 k-points) to 3.1 min (bands at 17 k-points) on 16 vCPUs, summing to 8.3 min.", "Together these used 20 vCPU-hours."]}}